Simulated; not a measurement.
{"formula": "MgZn3Se4", "space_group": "I-42m", "property": "point defect", "of": {"defect": "interstitial H"}, "method": {"name": "HSE06 supercell at one k-point, with the atoms held where r²SCAN left them after a search in PBEsol, and corrected for its size", "program": "VASP 6.6.1, with our DFT code for the band gap and the permittivities, and pydefect 0.10.1 for the correction", "known_error": "Hydrogen's levels were 0.09 eV from measured ones on average in eight semiconductors."}, "notes": ["Charges from +1 to −1 were calculated, in a supercell of 48 atoms whose images lie 10.7 Å apart. There, at one mean-value k-point, away from Γ, VASP relaxed ten defect structures with PBEsol, and then, with r²SCAN, the best at each charge that the defect held. A relaxation stops, often at its first step in the second functional, once it is predicted to gain under 4 meV more in the first or 8 meV in the second, and that gain is counted. One that runs out of steps may have up to 50 meV left. The size correction (after Kumagai and Oba) uses a static permittivity of 8.7.", "Only its likeliest places were calculated, so a lower one may have been missed. Only the nearest neighbours are listed, so longer bonds may be left out.", "The remaining notes are on the crystal's structure and ground state.", "The gap in r²SCAN is typically 20 to 30% too narrow, by our tests."], "caution": "Some of these results are doubtful; see the notes after them.", "structure": {"cell": {"a": 5.739, "c": 11.464}, "sites": [["Mg", "2a", 0, 0, 0], ["Zn", "2b", 0, 0, 0.5], ["Zn", "4d", 0, 0.5, 0.25], ["Se", "8i", 0.2422, 0.2422, 0.3718]], "relaxed_in": "r²SCAN", "starting_structure": "a calculated one from the Alexandria database"}, "values": {"host_band_gap_eV": 2.68, "stable_charges": [1, -1], "transition_levels": [{"charges": "+1/-1", "above_valence_band_eV": 1.8, "below_conduction_band_eV": 0.88}]}, "ground_state": {"method": "r²SCAN", "program": "our DFT code", "energy_above_hull_meV_per_atom": 11, "magnetic_order": "none"}, "notes_on_the_results": {"notes": ["VASP then ran HSE06 on four of the defect's structures and on the perfect cell, with the atoms held. Those are the states that were stable in r²SCAN or might become so, and the hybrid hasn't tested any other charge. The valence-band top is the perfect cell's highest level, moved by r²SCAN's step from its k-point to the true top, and the gap of 2.7 eV is HSE06's by our DFT code.", "As the Fermi level rises through the gap, the defect's charge goes from +1 to −1. (+1/−1) lies 1.80 eV above the valence-band top and 0.88 eV below the conduction-band bottom. It takes more than one electron at once (negative U), and there the charge 0 lies 0.63 eV higher.", "Counting from the valence-band top, the study from r²SCAN's energies, in the same gap, has (+1/−1) at 1.70 eV.", "At a charge of +1, it has 1 Se at 1.49 Å. At a charge of −1, it has 1 Zn at 1.65 Å and 1 Mg at 1.93 Å, and one Zn atom has moved 0.8 Å towards it.", "HSE06 often makes so wide a gap too narrow, by a few tenths of an eV or, in the widest, by over 2 eV, so levels may lie further from one edge or both than is given, and one just inside the true gap may be missed."]}, "run_times": {"this_property": ["Our DFT code, r²SCAN single point (8 atoms, 75 k-points): 8 s on 4 vCPUs (Intel Xeon 6975P-C).", "Our DFT code, HSE06 single point with band energies (8 atoms, 75 k-points, bands at 1 k-point): 45 s on 16 vCPUs (Intel Xeon).", "Our DFT code, r²SCAN single point with band energies (8 atoms, 5×5×5 k-mesh, bands at 4 k-points): 6 s on 4 vCPUs (Intel Xeon 6975P-C).", "Our DFT code, r²SCAN DFPT Γ-point phonons, permittivity and Born charges with their ground state (8 atoms, 75 k-points, further k-points of its own for the field's response): 2.3 min on 4 vCPUs (Intel Xeon Platinum 8488C).", "pydefect, finite-size charge corrections, 16 runs: 2 to 3 s each on 4 vCPUs (Intel Xeon), summing to 33 s.", "Its runs, timed or not, include those on the perfect crystal, and the semilocal search for the defect's structures."]}}